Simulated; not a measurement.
{"formula": "AuSbTe", "space_group": "C2/c", "property": "Seebeck coefficient against doping and temperature", "of": {"carriers": "electrons"}, "method": {"name": "Boltzmann equation at a constant relaxation time, on HSE06's bands with spin–orbit coupling, as our own script fitted them to its levels and r²SCAN's", "program": "The DFT code and BoltzTraP2 26.3.1", "known_error": "In our tests on 16 doped crystals with gaps under 1 eV in r²SCAN, it missed 66 measured coefficients by 20 μV/K in the median, and nine in ten by under 70."}, "notes": ["BoltzTraP2 interpolated the bands from 779 k-points that symmetry leaves distinct, and misses further points near the edges by about 9 meV.", "Each mass is that of one parabolic band with as many electrons and the same conductivity or Seebeck coefficient. Those are of the electrons alone, and count the undoped crystal's own among them.", "The values without an axis are for grains of all orientations side by side. In so low a symmetry the axes are the conductivity's principal ones, which are found anew at each doping and temperature.", "While one sign of carrier conducts, the coefficient depends on how the relaxation time changes with energy, and not on its length. The second set of values has scattering in proportion to the density of states, which in doped crystals missed measurements by more, nearly always falling short, and sometimes had the wrong sign.", "The highest power factor is sought among the dopings of 10¹⁷ to 10²¹ per cm³ that give the coefficient the carriers' own sign, and leave the Fermi level within 0.5 eV of the gap.", "Doping only moves the Fermi level in the static crystal's bands, which is crude at 10²¹ per cm³. Phonon drag and polarons are left out, and whether the crystal can be so doped or so heated isn't calculated.", "The remaining notes are on the crystal's structure and ground state.", "Without spin–orbit coupling, a narrow gap in r²SCAN+rVV10 of a compound of Sb, Te, Hg or Tl can be too wide as well as too narrow."], "caution": "Some of these results are doubtful; see the notes after them.", "structure": {"cell": {"a": 12.053, "b": 4.527, "c": 12.442, "beta": 106}, "sites": [["Au", "8f", 0.1282, 0.2249, 0.1273], ["Sb", "8f", 0.0296, 0.2185, 0.9045], ["Te", "8f", 0.1995, 0.1507, 0.3544]], "relaxed_in": "r²SCAN+rVV10", "starting_structure": "a calculated one from the Open Quantum Materials Database"}, "values": {"net_doping_per_cm3": [1e+18, 1e+19, 1e+20, 1e+21], "seebeck_coefficient_microvolt_per_K": {"300 K": [-485, -290, -116, -29], "600 K": [-135, -332, -194, -58], "900 K": [-87, -150, -229, -86]}, "seebeck_coefficient_with_scattering_by_density_of_states_microvolt_per_K": {"300 K": [-447, -253, -79, -11], "600 K": [-306, -309, -138, -24], "900 K": [-213, -229, -176, -39]}, "seebeck_coefficient_by_axis_microvolt_per_K": {"best conducting": {"300 K": [-483, -287, -114, -22], "600 K": [-211, -344, -189, -48], "900 K": [-133, -196, -226, -74]}, "second": {"300 K": [-492, -297, -125, -31], "600 K": [25, -342, -207, -62], "900 K": [21, -163, -242, -90]}, "third": {"300 K": [-487, -292, -112, -46], "600 K": [-128, -281, -192, -83], "900 K": [-99, -31, -222, -112]}}, "conductivity_over_relaxation_time_1e18_per_ohm_m_s": {"300 K": [0.1, 1.0, 10, 80], "600 K": [0.46, 1.1, 9.6, 77], "900 K": [2.7, 3.0, 9.4, 72]}, "conductivity_over_relaxation_time_by_axis_1e18_per_ohm_m_s": {"best conducting": {"300 K": [0.19, 1.9, 18, 130], "600 K": [0.74, 1.9, 17, 120], "900 K": [4.2, 4.7, 16, 110]}, "second": {"300 K": [0.062, 0.62, 6.6, 66], "600 K": [0.33, 0.73, 6.7, 63], "900 K": [2.0, 2.1, 6.9, 59]}, "third": {"300 K": [0.054, 0.54, 5.4, 44], "600 K": [0.32, 0.6, 5.0, 45], "900 K": [1.9, 2.0, 5.1, 45]}}, "undoped_seebeck_coefficient_microvolt_per_K": {"300 K": 19, "600 K": -60, "900 K": -79}, "undoped_seebeck_coefficient_with_scattering_by_density_of_states_microvolt_per_K": {"300 K": -395, "600 K": -278, "900 K": -211}, "undoped_seebeck_coefficient_by_axis_microvolt_per_K": {"best conducting": {"300 K": -116, "600 K": -131, "900 K": -124}, "second": {"300 K": 208, "600 K": 76, "900 K": 26}, "third": {"300 K": 106, "600 K": -50, "900 K": -92}}, "undoped_conductivity_over_relaxation_time_1e18_per_ohm_m_s": {"300 K": 0.0035, "600 K": 0.44, "900 K": 2.7}, "undoped_conductivity_over_relaxation_time_by_axis_1e18_per_ohm_m_s": {"best conducting": {"300 K": 0.0054, "600 K": 0.68, "900 K": 4.1}, "second": {"300 K": 0.0028, "600 K": 0.34, "900 K": 2.0}, "third": {"300 K": 0.0024, "600 K": 0.31, "900 K": 1.9}}, "undoped_carriers_of_each_sign_per_cm3": {"300 K": 1.8e+16, "600 K": 2.7e+18, "900 K": 1.9e+19}, "fermi_level_above_the_conduction_band_bottom_eV": {"300 K": [-0.08, -0.02, 0.07, 0.32], "600 K": [-0.16, -0.1, 0.04, 0.31], "900 K": [-0.15, -0.13, 0.0, 0.29]}, "conductivity_mass_in_electron_masses": {"300 K": [0.28, 0.28, 0.28, 0.35], "600 K": [0.29, 0.29, 0.29, 0.37], "900 K": [0.31, 0.31, 0.31, 0.39]}, "seebeck_mass_in_electron_masses": {"300 K": [0.94, 0.94, 0.93, 0.96], "600 K": [0.97, 0.97, 0.98, 0.99], "900 K": [1.0, 1.0, 1.0, 1.0]}, "highest_power_factor_over_relaxation_time_1e10_W_per_m_K2_s": {"300 K": 14, "600 K": 41, "900 K": 67}, "doping_at_that_power_factor_per_cm3": {"300 K": 8e+19, "600 K": 3e+20, "900 K": 4e+20}, "seebeck_coefficient_at_that_power_factor_microvolt_per_K": {"300 K": -133, "600 K": -125, "900 K": -145}, "gap_of_these_bands_eV": 0.4}, "ground_state": {"method": "r²SCAN+rVV10", "program": "dft", "energy_above_hull_meV_per_atom": 0, "magnetic_order": "none"}, "notes_on_the_results": {"notes": ["The bands are r²SCAN's, corrected by a fit to HSE06's own levels at 36 k-points. Near the edges the fit misses a point that is left out of it by about 8 meV, on average.", "The bands have a gap of 0.40 eV, against a gap of 0.23 eV in r²SCAN with spin–orbit coupling. HSE06 was made self-consistent on a thin k-mesh, which can widen a narrow gap by about 0.05 eV.", "Within 0.3 eV of their bottom, the conduction bands have minima at a point near k = (0.43, 0.48, −0.42) (3 valleys), at a point near k = (1, 0.38, 0) (2 valleys, 0.05 eV higher) and at a point near k = (0.33, 0, −0.14) (2 valleys, 0.23 eV higher). Here k is in the reciprocal axes of the conventional cell. Valleys with a barrier of under 15 meV between them count as one.", "The undoped crystal's own electrons and holes change the coefficient by 10 μV/K or more up to 10¹⁹ per cm³ at 600 K and up to 10²⁰ at 900 K, and the second set's often at heavier doping and lower temperature too. Those values hang on the gap, and on giving electrons and holes the same relaxation time.", "The undoped values hang on the gap, and the coefficient above all on the assumption that electrons and holes have the same relaxation time. At 300 K the two sets disagree even in its sign, so the bands alone don't settle it. At 300 K they hold only for a perfect crystal, since a real one's defects can outnumber so few carriers."]}, "run_times": {"this_property": ["r²SCAN single point, 2 runs (12 atoms): 7 s (30 k-points) and 19 s (120 k-points) on 4 vCPUs (AMD EPYC).", "r²SCAN single point with band energies, 4 runs (12 atoms, 96 k-points): from 9 s (bands at 26 k-points) to 20 s (bands at 86 k-points) on 16 vCPUs, summing to 60 s.", "r²SCAN single point with band energies, 2 runs (12 atoms, 96 k-points, bands at 15 k-points): 17 to 22 s each on 4 vCPUs (AMD EPYC).", "r²SCAN+SOC single point with band energies, 17 runs (12 atoms, 80 k-points): from 22 s (bands at 4 k-points) to 71 s (bands at 66 k-points) on 16 vCPUs (AMD EPYC), summing to 14 min.", "Gaussian-process model of a hybrid's correction to the bands, 3 runs: 2 to 3 s each on 4 vCPUs (AMD EPYC), summing to 8 s.", "HSE06+SOC single point with band energies, 4 runs (12 atoms, 15 k-points, light settings): from 96 s (bands at 6 k-points) to 2.3 min (bands at 9 k-points) on 32 vCPUs (AMD EPYC), summing to 7.3 min.", "BoltzTraP2, band interpolation and Boltzmann transport (12 atoms, 10 bands, 779 irreducible k-points): 30 s on 4 vCPUs (AMD EPYC).", "BoltzTraP2, band interpolation and search for valleys (12 atoms, 10 bands, 779 irreducible k-points): 24 s on 4 vCPUs (AMD EPYC).", "Together these used 8.0 vCPU-hours."]}}